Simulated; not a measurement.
{"formula": "Fe2Si", "space_group": "Cmcm", "property": "orbital make-up of the electronic states", "method": {"name": "r²SCAN, with Löwdin's projections of the states", "program": "our DFT code", "known_error": "In our tests on 61 crystals, our DFT code and VASP agreed within 0.05 eV on a centre and 1 point on a share nine times in ten, but another choice of orbitals often changes a share by 10 to 60% of itself, and typically moves a centre by 0.1 eV, or by 0.3 for an early metal's d and 0.7 for a metal's p."}, "notes": ["Our DFT code projects the states on free atoms' orbitals, made orthogonal by Löwdin's method, and our own script averages over energy, so counts and shares are approximate.", "A shell's centre is the mean energy of the middle 80% of its filled states, over all its element's atoms, and its marks are the means around their 10% and 90% points. Its count includes its share of the bonds, so a formally empty shell has one too.", "Energies are from the Fermi level, and states are counted down to −12 eV, or −17 for Si 3p. A shell may have gaps between its marks, so its centre is a mean and needn't be a level. Weight in a distant band can pull a mark far out, and the centre too.", "Densities of states are of both spins, and are converged to about 5%, except beside narrow peaks and in dips. Those at the Fermi level are averaged over about 0.1 eV, so beside a steep edge they take in its tail.", "The rest of the states lies in shells that aren't named, such as most elements' outer s, or in no orbital, as between the atoms. Most metals' empty p shells aren't projected on, so their neighbours' counts and shares take in part of that weight.", "The remaining notes are on the crystal's structure and ground state.", "r²SCAN puts the magnetic metals Cr, Fe and Co too low in energy beside many of their compounds, so one that has been made can seem unstable, most of all where that element is among its competing phases.", "r²SCAN can give a metal moments that are too large, or that the real one lacks, and can choose the wrong order."], "caution": "The crystal's structure or ground state is in some doubt; see the notes after the results.", "values": {"filled_shells": {"Fe 3d": {"electrons_per_atom": 6.9, "centre_eV": -2.84, "lower_mark_eV": -5.2, "upper_mark_eV": -1.0}, "Si 3p": {"electrons_per_atom": 3.1, "centre_eV": -4.93, "lower_mark_eV": -8.3, "upper_mark_eV": -1.6}}, "states_at_the_fermi_level_per_eV_per_atom": 0.68, "mean_states_per_eV_per_atom_in_ranges_from_the_fermi_level": {"−1.5 to 0 eV": 0.69, "−0.3 to 0 eV": 0.65, "0 to 0.3 eV": 0.7, "0 to 1.5 eV": 0.64}, "shares_at_the_fermi_level_percent": {"Fe 3d": 80, "Si 3p": 10, "the rest": 9}, "states_at_the_fermi_level_per_eV_per_atom_of_its_element": {"Fe 3d": 0.82, "Si 3p": 0.21}}, "structure": {"cell": {"a": 3.083, "b": 11.508, "c": 3.854}, "sites": [["Fe", "4c", 0, 0.0703, 0.25], ["Fe", "4c", 0, 0.7398, 0.25], ["Si", "4c", 0, 0.4065, 0.25]], "relaxed_in": "r²SCAN", "starting_structure": "a calculated one from the Alexandria database"}, "ground_state": {"method": "r²SCAN", "program": "our DFT code", "energy_above_hull_meV_per_atom": 70, "magnetic_order": "ferromagnetic"}, "notes_on_the_results": {"notes": ["Within 1.5 eV of the Fermi level the density of states, per eV and atom and averaged over about 0.1 eV, is highest (1.37) at the lower end of that range. Within 1.5 eV of the Fermi level it is lowest (0.43) at −0.60 eV.", "The remaining notes are on the crystal's structure and ground state.", "Another structure of this formula, one from the Materials Project in space group P-3m1, lies 42 meV per atom below the crystal."]}, "run_times": {"this_property": ["Our DFT code, r²SCAN single point with density of states (6 atoms, 1,296 k-points, 8,228-point k-mesh for the density of states, spin-polarised): 52 s on 16 vCPUs (AMD EPYC)."]}}